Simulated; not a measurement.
{"formula": "Mg2Hf", "space_group": "I4/mmm", "property": "Bader charges", "method": {"name": "r²SCAN, with Bader's analysis of the density", "program": "our DFT code", "known_error": "In our tests on over 100 crystals, our DFT code's and VASP's mean charges of an element differed by 0.01 e in the median, and by about 0.3 e at most, in perchlorates, where our DFT code's match a calculation with all the electrons."}, "notes": ["A Bader charge is not an oxidation state: in a salt it's usually smaller, and in an alloy it also counts how the atoms share the space.", "Our own script averages the atoms' charges, and gives any maximum of the density on a bond between two like atoms of a non-metal or metalloid to those atoms.", "The values leave out spin–orbit coupling.", "The remaining notes are on the crystal's structure and ground state.", "r²SCAN can give a metal moments that are too large, or that the real one lacks, and can choose the wrong order."], "caution": "Some of these results are doubtful; see the notes after them.", "structure": {"cell": {"a": 3.14, "c": 13.217}, "sites": [["Mg", "4e", 0, 0, 0.3335], ["Hf", "2a", 0, 0, 0]], "relaxed_in": "r²SCAN", "starting_structure": "a calculated one from the Alexandria database"}, "values": {"mean_charges_e": null}, "ground_state": {"method": "r²SCAN", "program": "our DFT code", "energy_above_hull_meV_per_atom": 82, "magnetic_order": "antiferromagnetic", "kind_of_order_is_decided_in_this_method": false}, "notes_on_the_results": {"notes": ["A run for this analysis departs from the ground state's: a moment differs by 0.37 μB. So one of the two isn't converged, or they are in different states. For that reason its figures, which follow, don't count as the crystal's values.", "Bader charges, in e, as each element's mean: Mg +1.02 and Hf −2.04.", "The atoms' regions have mean volumes, in Å³, of: Mg 11.3 and Hf 42.5.", "The remaining notes are on the crystal's structure and ground state.", "The magnetic order is undecided, since the lowest states are too close to rank with confidence.", "In its magnetic order, a distortion strains the crystal by up to 0.6% and shifts atoms by up to 0.02 Å, which is averaged out in the structure that is given."]}, "run_times": {"this_property": ["Our DFT code, r²SCAN single point with Bader charges, 2 runs (12 atoms, 1,152 k-points, spin-polarised): 2.8 to 3.3 min each on 16 vCPUs (AMD EPYC)."]}}